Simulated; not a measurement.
{"formula": "MnInF5", "space_group": "Immm", "property": "phonon spectrum", "method": {"name": "harmonic phonons by finite displacements in r²SCAN+U", "program": "Our DFT code for the forces and phonopy 4.13 for the dynamical matrices, with our own scripts for the force constants, their interpolation and the sums", "known_error": "In our tests of r²SCAN, 11 of 136 crystals with a measured structure had an imaginary mode, and in 7 crystals whose lowest mode was at 20i to 73i cm⁻¹, VASP's lay within 9 cm⁻¹ of it. Those tests had phonopy's usual interpolation, and not this one, which hasn't been tested against measurement. It's least sure for the softest sound waves, which it can make too stiff or too soft, above all in layers, chains or molecules."}, "notes": ["The force constants are from frozen waves at 6 distinct wavevectors, on a superlattice that is at least 8 Å across.", "Its magnetic state has less symmetry than its space group, as has any distortion that comes with it, which can split modes, and where it makes two kinds of one named point, the softer is listed.", "The LO–TO splitting is from Born charges and ε∞ found by perturbation theory in our DFT code with PBEsol+U, on the crystal as relaxed in PBEsol+U, with a U of 3.9 eV on Mn, so the longitudinal modes and the highest frequency are less sure than the rest.", "The optical frequencies at Γ are without the shift of the longitudinal modes.", "The zone's boundary is listed only where a wave doubles the cell.", "A negative frequency is an imaginary one.", "Wavevectors q are in the reciprocal axes of the conventional cell.", "The remaining notes are on the crystal's structure and ground state.", "In our tests on five chlorides and bromides, the gap in r²SCAN with a U was up to 1.5 eV too narrow. We have tested no fluoride, whose gap may be several eV too narrow.", "r²SCAN+U can choose the wrong magnetic order, or give one to a crystal that really has none."], "caution": "Some of these results are doubtful; see the notes after them.", "structure": {"cell": {"a": 4.033, "b": 6.655, "c": 8.089}, "sites": [["Mn", "2a", 0, 0, 0], ["In", "2c", 0.5, 0.5, 0], ["F", "2d", 0.5, 0, 0.5], ["F", "4h", 0, 0.3113, 0.5], ["F", "4i", 0, 0, 0.2436]], "relaxed_in": "r²SCAN+U (U = 1.7 eV on Mn)", "starting_structure": "a guess, made by putting other elements into a known structure and scaling its cell"}, "values": {"has_imaginary_modes": true, "most_imaginary_frequency_cm-1": -126, "most_imaginary_at": "q = (1/2, 0, 1/2)", "highest_frequency_cm-1": 699, "optical_frequencies_at_gamma_cm-1": [-85, -69, 5, 107, 109, 121, 134, 137, 166, 183, 188, 210, 295, 428, 430, 551, 558, 657], "highest_longitudinal_frequency_at_gamma_cm-1": 699, "frequencies_at_zone_boundary_cm-1": {"q = (1/2, 0, 1/2)": [-126, -46, -33, 74, 74, 114, 133, 149, 153, 176, 187, 192, 212, 214, 238, 304, 428, 456, 523, 537, 670], "q = (1/2, 1/2, 0)": [-98, -71, -63, 59, 87, 87, 90, 140, 164, 165, 165, 203, 216, 219, 296, 304, 370, 500, 507, 550, 661], "q = (0, 0, 1)": [-82, -71, 40, 59, 60, 90, 98, 103, 105, 119, 128, 165, 182, 189, 228, 336, 429, 496, 551, 571, 657], "q = (0, 1/2, 1/2)": [-80, 5, 47, 80, 86, 102, 103, 114, 139, 140, 156, 169, 173, 188, 228, 267, 389, 487, 575, 588, 657]}, "dispersion_cm-1": {"(ζ, 0, 0)": {"ζ = 0": [-69, 0, 0, 0, 5, 80, 107, 109, 121, 134, 155, 183, 188, 210, 266, 295, 428, 430, 551, 558, 699], "ζ = 1/4*": [-97, -14, 32, 41, 41, 66, 94, 149, 157, 163, 176, 191, 193, 202, 269, 293, 429, 436, 536, 551, 685], "ζ = 1/2*": [-125, -58, -35, 64, 73, 74, 121, 147, 151, 160, 184, 198, 207, 209, 297, 305, 428, 455, 510, 550, 664], "ζ = 3/4*": [-95, -22, 39, 75, 76, 91, 93, 111, 125, 143, 155, 169, 197, 225, 236, 319, 428, 478, 537, 550, 666], "ζ = 1": [-82, -71, 40, 59, 60, 90, 98, 103, 105, 119, 128, 165, 182, 189, 228, 336, 429, 496, 551, 571, 657]}, "(0, ζ, 0)": {"ζ = 0": [-84, 0, 0, 0, 5, 53, 107, 121, 134, 137, 164, 183, 187, 190, 210, 295, 428, 499, 551, 558, 657], "ζ = 1/4*": [-83, -6, 10, 42, 55, 64, 106, 106, 133, 149, 165, 177, 182, 192, 206, 302, 412, 506, 551, 562, 657], "ζ = 1/2*": [-81, 11, 31, 51, 75, 94, 96, 104, 131, 140, 145, 176, 176, 197, 212, 317, 394, 515, 551, 567, 657], "ζ = 3/4*": [-81, -38, 43, 50, 83, 90, 95, 102, 104, 129, 130, 167, 186, 188, 226, 330, 407, 510, 551, 568, 657], "ζ = 1": [-82, -71, 40, 59, 60, 90, 98, 103, 105, 119, 128, 165, 182, 189, 228, 336, 429, 496, 551, 571, 657]}, "(0, 0, ζ)": {"ζ = 0": [-85, -69, 0, 0, 0, 5, 109, 115, 121, 134, 137, 166, 188, 210, 226, 295, 428, 429, 558, 646, 657], "ζ = 1/4*": [-84, -68, 9, 19, 38, 82, 109, 114, 120, 124, 138, 171, 184, 215, 227, 276, 429, 437, 559, 638, 657], "ζ = 1/2*": [-82, -67, 25, 38, 69, 104, 107, 108, 119, 135, 143, 175, 181, 198, 222, 275, 429, 459, 559, 617, 657], "ζ = 3/4*": [-82, -69, 36, 54, 90, 91, 95, 104, 118, 124, 131, 168, 178, 187, 226, 314, 429, 483, 553, 589, 657], "ζ = 1": [-82, -71, 40, 59, 60, 90, 98, 103, 105, 119, 128, 165, 182, 189, 228, 336, 429, 496, 551, 571, 657]}}, "density_of_states": {"bin_width_cm-1": 40, "percent_of_modes": [3, 10, 12, 12, 14, 9, 3, 4, 0, 2, 2, 2, 4, 7, 2, 0, 4, 0], "percent_imaginary": 9.7}, "mean_frequency_cm-1": null, "zero_point_energy_meV_per_atom": null, "vibrational_entropy_J_per_K_mol_atoms": null, "isochoric_heat_capacity_J_per_K_mol_atoms": null}, "ground_state": {"method": "r²SCAN+U", "program": "our DFT code", "energy_above_hull_meV_per_atom": 82, "magnetic_order": "antiferromagnetic"}, "notes_on_the_results": {"notes": ["For the interpolation, each force constant, apart from the dipoles' part, which is summed by Ewald's method, is shared among its pair's periodic images, with weights that fall as the seventh power of their distance, and the shares are then adjusted to meet Born and Huang's conditions of rotational invariance and zero stress. That leaves the modes at the superlattice's own wavevectors as they were calculated.", "There are imaginary modes at 6 of the 6 wavevectors that were calculated. The lowest calculated mode is 126i cm⁻¹ at q = (1/2, 0, 1/2). It has 97% of its kinetic energy on F. F moves furthest. So the crystal would distort at 0 K, unless zero-point motion prevents it. Heat can make such a structure stable, which harmonic phonons can't show.", "The sums over the modes don't count as values, since they need every mode to be real. With every imaginary mode, which is 9.7% of all, taken as a real one of the same size, the sums over the zone give a mean frequency of 232 cm⁻¹, a zero-point energy of 43.1 meV per atom, and at 298 K an entropy of 32.3 and a heat capacity of 21.7 J/(K·mol of atoms). The lowest gap in the spectrum runs from 336 to 370 cm⁻¹.", "The forces are those of its calculated antiferromagnetic order at 0 K.", "The dispersion's lines are in the reciprocal axes of the conventional cell, and run from Γ up to the wave that doubles the primitive cell. A point with * is interpolated, which is least sure for the lowest branches, and can make a real mode imaginary, or an imaginary one real. At ζ = 0 the longitudinal modes have their shift for that direction. On a superlattice under 10 Å across, a low mode with * can be off by half or more, as one was in our test of HfVGe. The moments make some equivalent directions unlike. Each line is only one of those, and its indices don't say which.", "The remaining notes are on the crystal's structure and ground state.", "Another structure of this formula, one built by analogy in space group Cmcm, lies 9 meV per atom below the crystal."]}, "run_times": {"this_property": ["Our DFT code, r²SCAN+U single point (14 atoms, 64 k-points, spin-polarised): 15 s on 4 vCPUs (AMD EPYC).", "Our DFT code, r²SCAN+U single point, 70 runs (spin-polarised): from 7 s (14 atoms, 64 k-points) to 27 s (28 atoms, 32 k-points) on 16 vCPUs, summing to 19 min.", "Our DFT code, PBEsol+U single point (14 atoms, 45 k-points, spin-polarised): 7 s on 4 vCPUs (AMD EPYC).", "Our DFT code, PBEsol+U single point (14 atoms, 192 k-points, spin-polarised): 9 s on 16 vCPUs (AMD EPYC).", "Our DFT code, PBEsol+U relaxation (14 atoms, 45 k-points, spin-polarised, 9 steps): 9 s on 16 vCPUs (AMD EPYC).", "Our DFT code, PBEsol+U single point with band energies, 2 runs (14 atoms, 192 k-points, spin-polarised): 8 s (bands at 5 k-points) and 15 s (bands at 106 k-points) on 16 vCPUs (AMD EPYC).", "Our DFT code, PBEsol+U DFPT permittivity and Born charges with their ground state (14 atoms, 64 k-points, further k-points of its own for the field's response, spin-polarised): 30 s on 16 vCPUs (AMD EPYC).", "phonopy, phonon spectrum and thermal properties from given force constants (7 atoms): 3 s on 4 vCPUs (Intel Xeon).", "phonopy, phonon spectrum and thermal properties from given force constants (7 atoms): 19 s on 1 vCPU (Intel Xeon).", "phonopy, phonon density of states from given force constants (7 atoms): 8 s on 1 vCPU (Intel Xeon).", "phonopy, phonon dispersion from given force constants (7 atoms): 1 s on 1 vCPU (Intel Xeon).", "Together these used 5.3 vCPU-hours."]}}